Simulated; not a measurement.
{"formula": "YPS", "space_group": "Pnma", "property": "orbital make-up of the electronic states", "method": {"name": "r²SCAN, with Löwdin's projections of the states", "program": "our DFT code", "known_error": "In our tests on 61 crystals, our DFT code and VASP agreed within 0.05 eV on a centre and 1 point on a share nine times in ten, but another choice of orbitals often changes a share by 10 to 60% of itself, and typically moves a centre by 0.1 eV, or by 0.3 for an early metal's d and 0.7 for a metal's p."}, "notes": ["Our DFT code projects the states on free atoms' orbitals, made orthogonal by Löwdin's method, and our own script averages over energy, so counts and shares are approximate.", "A shell's centre is the mean energy of the middle 80% of its filled states, over all its element's atoms, and its marks are the means around their 10% and 90% points. Its count includes its share of the bonds, so a formally empty shell has one too.", "Energies are from the valence-band top, and states are counted down to −17 eV. A shell may have gaps between its marks, so its centre is a mean and needn't be a level. Weight in a distant band can pull a mark far out, and the centre too.", "The shares of the highest filled and the lowest empty state are means over any states that are degenerate with them. Those within 0.3 eV can differ, since a flatter band nearby can outweigh that state.", "The rest of the states lies in shells that aren't named, such as most elements' outer s, or in no orbital, as between the atoms. Most metals' empty p shells aren't projected on, so their neighbours' counts and shares take in part of that weight.", "The d shell of Y is wide enough to take in part of the neighbours' states, so its weight in the filled states can be too high."], "values": {"filled_shells": {"Y 4d": {"electrons_per_atom": 1.9, "centre_eV": null, "lower_mark_eV": null, "upper_mark_eV": -0.9}, "P 3p": {"electrons_per_atom": 3.5, "centre_eV": null, "lower_mark_eV": null, "upper_mark_eV": -0.9}, "S 3p": {"electrons_per_atom": 4.7, "centre_eV": -2.86, "lower_mark_eV": -4.5, "upper_mark_eV": -1.4}}, "shares_within_0.3_eV_of_the_valence_band_top_percent": {"P 3p": 50, "Y 4d": 33, "S 3p": 14, "the rest": 3}, "shares_within_0.3_eV_of_the_conduction_band_bottom_percent": {"P 3p": 56, "Y 4d": 21, "S 3p": 4, "the rest": 19}, "shares_of_the_highest_filled_state_percent": {"P 3p": 48, "Y 4d": 35, "S 3p": 15, "the rest": 2}, "shares_of_the_lowest_empty_state_percent": {"P 3p": 58, "Y 4d": 17, "S 3p": 4, "the rest": 21}}, "structure": {"cell": {"a": 5.378, "b": 5.335, "c": 16.747}, "sites": [["Y", "4c", 0.0123, 0.25, 0.147], ["Y", "4c", 0.4854, 0.25, 0.8619], ["P", "8d", 0.2043, 0.5386, 0.9972], ["S", "4c", 0.0088, 0.25, 0.3162], ["S", "4c", 0.4867, 0.25, 0.6888]], "relaxed_in": "r²SCAN", "starting_structure": "a calculated one from the Materials Project"}, "ground_state": {"method": "r²SCAN", "program": "our DFT code", "energy_above_hull_meV_per_atom": 0, "magnetic_order": "none"}, "notes_on_the_results": {"notes": ["Part of Y 4d lies far down, among the s bands, which pull its lower mark down to −11.7 eV, and can pull its centre too, which comes out at −3.78 eV, so neither is given as a value.", "Part of P 3p lies far down, among the s bands, which pull its lower mark down to −8.5 eV, and can pull its centre too, which comes out at −3.47 eV, so neither is given as a value.", "The remaining notes are on the crystal's structure and ground state.", "At its size, the gap in r²SCAN is typically 20 to 40% too narrow, by our tests, and can be under half the real one."]}, "run_times": {"this_property": ["Our DFT code, r²SCAN single point with density of states (24 atoms, 108 k-points, 484-point k-mesh for the density of states): 82 s on 16 vCPUs (Intel Xeon)."]}}